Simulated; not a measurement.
{"formula": "Au4Ge", "space_group": "Cmmm", "property": "Bader charges", "method": {"name": "r²SCAN, with Bader's analysis of the density", "program": "our DFT code", "known_error": "In our tests on over 100 crystals, our DFT code's and VASP's mean charges of an element differed by 0.01 e in the median, and by about 0.3 e at most, in perchlorates, where our DFT code's match a calculation with all the electrons."}, "notes": ["A Bader charge is not an oxidation state: in a salt it's usually smaller, and in an alloy it also counts how the atoms share the space.", "Our own script averages the atoms' charges, and gives any maximum of the density on a bond between two like atoms of a non-metal or metalloid to those atoms.", "Electrons between the atoms, as in an electride, count as an atom's unless the density has a maximum there.", "The values leave out spin–orbit coupling."], "structure": {"cell": {"a": 4.335, "b": 9.855, "c": 4.344}, "sites": [["Au", "4i", 0, 0.3495, 0], ["Au", "4j", 0, 0.1499, 0.5], ["Ge", "2a", 0, 0, 0]], "relaxed_in": "r²SCAN", "starting_structure": "a calculated one from the Alexandria database"}, "values": {"mean_charges_e": {"Au": -0.16, "Ge": 0.62}, "mean_basin_volumes_Å3": {"Au": 19.9, "Ge": 13.0}}, "ground_state": {"method": "r²SCAN", "program": "our DFT code", "energy_above_hull_meV_per_atom": 93, "magnetic_order": "none"}, "notes_on_the_results": {"notes": ["The remaining notes are on the crystal's structure and ground state.", "Started from a learned potential's guess instead, DFT relaxes the crystal into another form, with space group Cmmm and 18.55 Å³ per atom, which is 4 meV per atom lower."]}, "run_times": {"this_property": ["Our DFT code, r²SCAN single point with Bader charges (5 atoms, 900 k-points): 35 s on 4 vCPUs (Intel Xeon)."]}}